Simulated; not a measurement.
{"formula": "CaMgSnO4", "space_group": "Imma", "property": "orbital make-up of the electronic states", "method": {"name": "r²SCAN, with Löwdin's projections of the states", "program": "our DFT code", "known_error": "In our tests on 61 crystals, our DFT code and VASP agreed within 0.05 eV on a centre and 1 point on a share nine times in ten, but another choice of orbitals often changes a share by 10 to 60% of itself, and typically moves a centre by 0.1 eV, or by 0.3 for an early metal's d and 0.7 for a metal's p."}, "notes": ["Our DFT code projects the states on free atoms' orbitals, made orthogonal by Löwdin's method, and our own script averages over energy, so counts and shares are approximate.", "A shell's centre is the mean energy of the middle 80% of its filled states, over all its element's atoms, and its marks are the means around their 10% and 90% points. Its count includes its share of the bonds, so a formally empty shell has one too.", "What a shell has below the lowest energy that is counted, as in the 2s bands of N, O and F, is left out, so its count can be short.", "Energies are from the valence-band top, and states are counted down to −12 eV, or −17 for Sn 5s. A shell may have gaps between its marks, so its centre is a mean and needn't be a level. Weight in a distant band can pull a mark far out, and the centre too.", "The shares of the highest filled and the lowest empty state are means over any states that are degenerate with them. Those within 0.3 eV can differ, since a flatter band nearby can outweigh that state.", "The empty d shell of Ca is projected on for the shares, and not for the counts.", "The d shell of Ca is wide enough to take in part of the neighbours' states, so its weight in the filled states can be too high.", "These states are calculated without spin–orbit coupling, which would split Sn 5p.", "The remaining notes are on the crystal's structure and ground state.", "The gap in r²SCAN is typically 20 to 30% too narrow, by our tests."], "caution": "Some of these results are doubtful; see the notes after them.", "values": {"filled_shells": {"Sn 5s": {"electrons_per_atom": 0.7, "centre_eV": -5.69, "lower_mark_eV": -8.4, "upper_mark_eV": -5.2}, "Sn 5p": {"electrons_per_atom": 0.9, "centre_eV": -3.27, "lower_mark_eV": -4.0, "upper_mark_eV": -2.0}, "O 2p": {"electrons_per_atom": 5.2, "centre_eV": -1.61, "lower_mark_eV": -4.0, "upper_mark_eV": -0.3}}, "shares_within_0.3_eV_of_the_valence_band_top_percent": {"O 2p": 95, "Ca 3d": 3, "the rest": 2}, "shares_within_0.3_eV_of_the_conduction_band_bottom_percent": {"Sn 5s": 21, "O 2p": 13, "Ca 3d": 2, "the rest": 64}, "shares_of_the_highest_filled_state_percent": {"O 2p": 98, "the rest": 2}, "shares_of_the_lowest_empty_state_percent": {"Sn 5s": 20, "O 2p": 10, "Ca 3d": 2, "the rest": 68}}, "structure": {"cell": {"a": 6.365, "b": 6.393, "c": 9.001}, "sites": [["Ca", "4e", 0, 0.25, 0.6356], ["Mg", "4c", 0.25, 0.25, 0.25], ["Sn", "4a", 0, 0, 0], ["O", "8h", 0, 0.0309, 0.2253], ["O", "8i", 0.2171, 0.25, 0.0088]], "relaxed_in": "r²SCAN", "starting_structure": "a calculated one from the Alexandria database"}, "ground_state": {"method": "r²SCAN", "program": "our DFT code", "energy_above_hull_meV_per_atom": 68, "magnetic_order": "none"}, "notes_on_the_results": {"notes": ["The rest of the states lies in shells that aren't named, such as most elements' outer s, or in no orbital, as between the atoms. At the conduction-band bottom it is so large that the named shells are a poor description. Most metals' empty p shells aren't projected on, so their neighbours' counts and shares take in part of that weight."]}, "run_times": {"this_property": ["Our DFT code, r²SCAN single point with density of states, 2 runs (14 atoms, 5×5×5 k-mesh, 11×11×11 k-mesh for the density of states): 18 to 19 s each on 16 vCPUs (AMD EPYC).", "Of these, the runs added for the analysis of the shells (methods run: r²SCAN) used 4.8 vCPU-minutes.", "Of these, the runs added for the analysis of the band edges (methods run: r²SCAN) used 5.1 vCPU-minutes.", "A calculation may also rest on runs that weren't added for it."]}}